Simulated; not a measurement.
{"material": "amorphous B₀.₈Al₀.₂O₁.₅ on GaN", "family": "amorphous insulators on GaN and silicon carbide", "design": {"channel": "GaN", "host": "B", "guest": "Al", "share": 0.2, "nitrogen": 0}, "what": "one periodic stack of amorphous B₀.₈Al₀.₂O₁.₅ and GaN(0001), with two interfaces", "formula": "Al11Ga120B43H18N120O90", "method": "Quenched from the melt with the learned potential PET-MAD, and partly relaxed in r²SCAN with the channel's inner planes held. The barriers use this stack's line-up, HSE06 edges for the channel, and dielectric-dependent PBE0 edges for the vibrating glass. The channel is two mirrored halves, whose backs are capped with hydrogen and face each other across a gap.", "check_against_measurements": {"summary": "Barriers for holes were compared with 18 photoemission values from three groups, mostly of simple oxides on GaN. A change of insulator within one group's values was 0.63 eV off, against 1.03 eV for predicting no change, but among the metal oxides alone it was hardly better than predicting no change. Barriers for electrons failed the same check (1.6 eV off, no better than no change), and oxynitrides, the interface's own dipole and the other properties are unchecked.", "properties": {"barrier for holes": {"bar": "missed, with an error in a change of 0.63 eV, where 0.5 was allowed and predicting no change gives 1.03", "least_change_taken_as_resolved": "0.65 eV"}}, "failed": {"barrier for electrons": "an error in a change of 1.63 eV, against a bar of 0.50 and 1.60 for predicting no change"}}, "known_limit": "Against 12 measured cases on GaN and SiC, ten of this method's conduction edges were within about 0.8 eV, as often high as low. MgO's was about 3 eV too low, and that of an oxide of Al and Ti 1.5 eV too high. So a change in the barrier for electrons between insulators was no better than predicting none.", "caveats": ["By our own rule, a cell is partly crystallised if its cations' strongest Bragg peak is over half a perfect crystal's. Glassy ones have 0.15 to 0.4 of it, and some lie between.", "The hybrid's gaps of these glasses can miss those of real films by about 2 eV either way. Silica's is 9.9 eV against a measured 8.9 (Afanas'ev and Stesmans, 2000), and MgO's barriers on GaN are 2.3 eV for holes and 0.1 for electrons, against a measured 1.2 and 2.8 (Supardan and colleagues, 2019)."], "quench_ps": 13.8, "partly_crystallised": false, "strongest_bragg_peak_of_the_cations": 0.134, "barriers_ev": {"electrons": 4.37, "holes": 1.792}, "r2scan_gap_at_one_k_point_ev": 1.278, "largest_force_left_ev_angstrom": 0.045, "structure_from_learned_potential": {"lattice_angstrom": [[9.567, 5.524, 0.0], [-9.567, 5.524, 0.0], [0.0, 0.0, 47.886]], "sites_fractional": [["Ga", 0.0051, 0.5017, 0.5831], ["Ga", 0.1681, 0.8371, 0.5829], ["Ga", 0.0011, 0.0085, 0.5865], ["Ga", 0.1698, 0.3335, 0.5854], ["Ga", 0.3292, 0.6666, 0.5849], ["Ga", 0.3282, 0.1592, 0.5858], ["Ga", 0.4998, 0.4997, 0.5851], ["Ga", 0.6601, 0.8328, 0.5868], ["Ga", 0.5043, 0.01, 0.5866], ["Ga", 0.6638, 0.3314, 0.5861], ["Ga", 0.8348, 0.6732, 0.5839], ["Ga", 0.8383, 0.1799, 0.5877], ["N", 0.1653, 0.6694, 0.5708], ["N", 0.337, 0.0006, 0.571], ["N", 0.1677, 0.1674, 0.5713], ["N", 0.3342, 0.5018, 0.5723], ["N", 0.4975, 0.8368, 0.5737], ["N", 0.4954, 0.3308, 0.5731], ["N", 0.6662, 0.6704, 0.5724], ["N", 0.8281, 0.0032, 0.5753], ["N", 0.6725, 0.1714, 0.5717], ["N", 0.8339, 0.5026, 0.5739], ["N", 0.999, 0.8406, 0.572], ["N", 0.005, 0.3355, 0.5714], ["Ga", 0.1669, 0.6671, 0.5307], ["Ga", 0.3348, 0.0008, 0.5311], ["Ga", 0.1671, 0.1666, 0.5314], ["Ga", 0.333, 0.4997, 0.5317], ["Ga", 0.4998, 0.8345, 0.5323], ["Ga", 0.4988, 0.3323, 0.5321], ["Ga", 0.6661, 0.6675, 0.5316], ["Ga", 0.8325, 0.0007, 0.5329], ["Ga", 0.6677, 0.167, 0.5317], ["Ga", 0.8328, 0.4997, 0.5319], ["Ga", 1.0, 0.8352, 0.5314], ["Ga", 0.0004, 0.3324, 0.5312], ["N", 0.0, 0.5, 0.5183], ["N", 0.1667, 0.8333, 0.5183], ["N", 0.0, 0.0, 0.5183], ["N", 0.1667, 0.3333, 0.5183], ["N", 0.3333, 0.6667, 0.5183], ["N", 0.3333, 0.1667, 0.5183], ["N", 0.5, 0.5, 0.5183], ["N", 0.6667, 0.8333, 0.5183], ["N", 0.5, 0.0, 0.5183], ["N", 0.6667, 0.3333, 0.5183], ["N", 0.8333, 0.6667, 0.5183], ["N", 0.8333, 0.1667, 0.5183], ["Ga", 0.0, 0.5, 0.4774], ["Ga", 0.1667, 0.8333, 0.4774], ["Ga", 0.0, 0.0, 0.4774], ["Ga", 0.1667, 0.3333, 0.4774], ["Ga", 0.3333, 0.6667, 0.4774], ["Ga", 0.3333, 0.1667, 0.4774], ["Ga", 0.5, 0.5, 0.4774], ["Ga", 0.6667, 0.8333, 0.4774], ["Ga", 0.5, 0.0, 0.4774], ["Ga", 0.6667, 0.3333, 0.4774], ["Ga", 0.8333, 0.6667, 0.4774], ["Ga", 0.8333, 0.1667, 0.4774], ["N", 0.1667, 0.6667, 0.4641], ["N", 0.3333, 1.0, 0.4641], ["N", 0.1667, 0.1667, 0.4641], ["N", 0.3333, 0.5, 0.4641], ["N", 0.5, 0.8333, 0.4641], ["N", 0.5, 0.3333, 0.4641], ["N", 0.6667, 0.6667, 0.4641], ["N", 0.8333, 1.0, 0.4641], ["N", 0.6667, 0.1667, 0.4641], ["N", 0.8333, 0.5, 0.4641], ["N", 0.0, 0.8333, 0.4641], ["N", 1.0, 0.3333, 0.4641], ["Ga", 0.1667, 0.6667, 0.4232], ["Ga", 0.3333, 1.0, 0.4232], ["Ga", 0.1667, 0.1667, 0.4232], ["Ga", 0.3333, 0.5, 0.4232], ["Ga", 0.5, 0.8333, 0.4232], ["Ga", 0.5, 0.3333, 0.4232], ["Ga", 0.6667, 0.6667, 0.4232], ["Ga", 0.8333, 1.0, 0.4232], ["Ga", 0.6667, 0.1667, 0.4232], ["Ga", 0.8333, 0.5, 0.4232], ["Ga", 0.0, 0.8333, 0.4232], ["Ga", 1.0, 0.3333, 0.4232], ["N", 0.0, 0.5, 0.4098], ["N", 0.1667, 0.8333, 0.4098], ["N", 0.0, 0.0, 0.4098], ["N", 0.1667, 0.3333, 0.4098], ["N", 0.3333, 0.6667, 0.4098], ["N", 0.3333, 0.1667, 0.4098], ["N", 0.5, 0.5, 0.4098], ["N", 0.6667, 0.8333, 0.4098], ["N", 0.5, 0.0, 0.4098], ["N", 0.6667, 0.3333, 0.4098], ["N", 0.8333, 0.6667, 0.4098], ["N", 0.8333, 0.1667, 0.4098], ["Ga", 0.0, 0.5, 0.369], ["Ga", 0.1667, 0.8333, 0.369], ["Ga", 0.0, 0.0, 0.369], ["Ga", 0.1667, 0.3333, 0.369], ["Ga", 0.3333, 0.6667, 0.369], ["Ga", 0.3333, 0.1667, 0.369], ["Ga", 0.5, 0.5, 0.369], ["Ga", 0.6667, 0.8333, 0.369], ["Ga", 0.5, 0.0, 0.369], ["Ga", 0.6667, 0.3333, 0.369], ["Ga", 0.8333, 0.6667, 0.369], ["Ga", 0.8333, 0.1667, 0.369], ["N", 0.1667, 0.6667, 0.3556], ["N", 0.3333, 1.0, 0.3556], ["N", 0.1667, 0.1667, 0.3556], ["N", 0.3333, 0.5, 0.3556], ["N", 0.5, 0.8333, 0.3556], ["N", 0.5, 0.3333, 0.3556], ["N", 0.6667, 0.6667, 0.3556], ["N", 0.8333, 1.0, 0.3556], ["N", 0.6667, 0.1667, 0.3556], ["N", 0.8333, 0.5, 0.3556], ["N", 0.0, 0.8333, 0.3556], ["N", 1.0, 0.3333, 0.3556], ["H", 0.3333, 1.0, 0.3343], ["H", 0.1667, 0.1667, 0.3343], ["H", 0.3333, 0.5, 0.3343], ["H", 0.5, 0.8333, 0.3343], ["H", 0.6667, 0.6667, 0.3343], ["H", 0.6667, 0.1667, 0.3343], ["H", 0.8333, 0.5, 0.3343], ["H", 0.0, 0.8333, 0.3343], ["H", 1.0, 0.3333, 0.3343], ["Ga", 0.9953, 0.4891, 0.9971], ["Ga", 0.1642, 0.83, 0.0058], ["Ga", 0.0023, 0.0114, 0.9992], ["Ga", 0.1675, 0.3307, 0.0012], ["Ga", 0.3363, 0.6618, 0.9992], ["Ga", 0.3318, 0.1631, 0.0021], ["Ga", 0.5014, 0.4986, 0.0042], ["Ga", 0.6648, 0.8305, 0.0003], ["Ga", 0.499, 0.0001, 0.0008], ["Ga", 0.6626, 0.3329, 0.9975], ["Ga", 0.8334, 0.6671, 0.0007], ["Ga", 0.8338, 0.1691, 0.998], ["N", 0.1651, 0.6613, 0.011], ["N", 0.332, 0.9945, 0.015], ["N", 0.1697, 0.1672, 0.015], ["N", 0.3323, 0.4985, 0.0145], ["N", 0.4964, 0.8326, 0.0132], ["N", 0.4975, 0.3282, 0.0147], ["N", 0.669, 0.6675, 0.0146], ["N", 0.8295, 0.9994, 0.0126], ["N", 0.6632, 0.167, 0.0124], ["N", 0.8331, 0.4982, 0.0119], ["N", 0.001, 0.8392, 0.0125], ["N", 0.0017, 0.3302, 0.0139], ["Ga", 0.1663, 0.6637, 0.054], ["Ga", 0.3346, 0.0004, 0.0555], ["Ga", 0.167, 0.1669, 0.0549], ["Ga", 0.3324, 0.4994, 0.0549], ["Ga", 0.4995, 0.8333, 0.0541], ["Ga", 0.5004, 0.3321, 0.0549], ["Ga", 0.6674, 0.6676, 0.0549], ["Ga", 0.8328, 0.0008, 0.0535], ["Ga", 0.667, 0.1675, 0.0535], ["Ga", 0.8331, 0.4987, 0.0533], ["Ga", 0.999, 0.8349, 0.0545], ["Ga", 0.9999, 0.3324, 0.054], ["N", 0.0, 0.5, 0.0676], ["N", 0.1667, 0.8333, 0.0676], ["N", 0.0, 0.0, 0.0676], ["N", 0.1667, 0.3333, 0.0676], ["N", 0.3333, 0.6667, 0.0676], ["N", 0.3333, 0.1667, 0.0676], ["N", 0.5, 0.5, 0.0676], ["N", 0.6667, 0.8333, 0.0676], ["N", 0.5, 0.0, 0.0676], ["N", 0.6667, 0.3333, 0.0676], ["N", 0.8333, 0.6667, 0.0676], ["N", 0.8333, 0.1667, 0.0676], ["Ga", 0.0, 0.5, 0.1085], ["Ga", 0.1667, 0.8333, 0.1085], ["Ga", 0.0, 0.0, 0.1085], ["Ga", 0.1667, 0.3333, 0.1085], ["Ga", 0.3333, 0.6667, 0.1085], ["Ga", 0.3333, 0.1667, 0.1085], ["Ga", 0.5, 0.5, 0.1085], ["Ga", 0.6667, 0.8333, 0.1085], ["Ga", 0.5, 0.0, 0.1085], ["Ga", 0.6667, 0.3333, 0.1085], ["Ga", 0.8333, 0.6667, 0.1085], ["Ga", 0.8333, 0.1667, 0.1085], ["N", 0.1667, 0.6667, 0.1218], ["N", 0.3333, 1.0, 0.1218], ["N", 0.1667, 0.1667, 0.1218], ["N", 0.3333, 0.5, 0.1218], ["N", 0.5, 0.8333, 0.1218], ["N", 0.5, 0.3333, 0.1218], ["N", 0.6667, 0.6667, 0.1218], ["N", 0.8333, 1.0, 0.1218], ["N", 0.6667, 0.1667, 0.1218], ["N", 0.8333, 0.5, 0.1218], ["N", 0.0, 0.8333, 0.1218], ["N", 1.0, 0.3333, 0.1218], ["Ga", 0.1667, 0.6667, 0.1627], ["Ga", 0.3333, 1.0, 0.1627], ["Ga", 0.1667, 0.1667, 0.1627], ["Ga", 0.3333, 0.5, 0.1627], ["Ga", 0.5, 0.8333, 0.1627], ["Ga", 0.5, 0.3333, 0.1627], ["Ga", 0.6667, 0.6667, 0.1627], ["Ga", 0.8333, 1.0, 0.1627], ["Ga", 0.6667, 0.1667, 0.1627], ["Ga", 0.8333, 0.5, 0.1627], ["Ga", 0.0, 0.8333, 0.1627], ["Ga", 1.0, 0.3333, 0.1627], ["N", 0.0, 0.5, 0.1761], ["N", 0.1667, 0.8333, 0.1761], ["N", 0.0, 0.0, 0.1761], ["N", 0.1667, 0.3333, 0.1761], ["N", 0.3333, 0.6667, 0.1761], ["N", 0.3333, 0.1667, 0.1761], ["N", 0.5, 0.5, 0.1761], ["N", 0.6667, 0.8333, 0.1761], ["N", 0.5, 0.0, 0.1761], ["N", 0.6667, 0.3333, 0.1761], ["N", 0.8333, 0.6667, 0.1761], ["N", 0.8333, 0.1667, 0.1761], ["Ga", 0.0, 0.5, 0.2169], ["Ga", 0.1667, 0.8333, 0.2169], ["Ga", 0.0, 0.0, 0.2169], ["Ga", 0.1667, 0.3333, 0.2169], ["Ga", 0.3333, 0.6667, 0.2169], ["Ga", 0.3333, 0.1667, 0.2169], ["Ga", 0.5, 0.5, 0.2169], ["Ga", 0.6667, 0.8333, 0.2169], ["Ga", 0.5, 0.0, 0.2169], ["Ga", 0.6667, 0.3333, 0.2169], ["Ga", 0.8333, 0.6667, 0.2169], ["Ga", 0.8333, 0.1667, 0.2169], ["N", 0.1667, 0.6667, 0.2303], ["N", 0.3333, 1.0, 0.2303], ["N", 0.1667, 0.1667, 0.2303], ["N", 0.3333, 0.5, 0.2303], ["N", 0.5, 0.8333, 0.2303], ["N", 0.5, 0.3333, 0.2303], ["N", 0.6667, 0.6667, 0.2303], ["N", 0.8333, 1.0, 0.2303], ["N", 0.6667, 0.1667, 0.2303], ["N", 0.8333, 0.5, 0.2303], ["N", 0.0, 0.8333, 0.2303], ["N", 1.0, 0.3333, 0.2303], ["H", 0.3333, 1.0, 0.2516], ["H", 0.1667, 0.1667, 0.2516], ["H", 0.3333, 0.5, 0.2516], ["H", 0.5, 0.8333, 0.2516], ["H", 0.6667, 0.6667, 0.2516], ["H", 0.6667, 0.1667, 0.2516], ["H", 0.8333, 0.5, 0.2516], ["H", 0.0, 0.8333, 0.2516], ["H", 1.0, 0.3333, 0.2516], ["O", 0.2926, 0.5452, 0.8649], ["Al", 0.5153, 0.8554, 0.7916], ["B", 0.2746, 0.7606, 0.8347], ["O", 0.5363, 0.054, 0.8541], ["B", 0.8563, 0.9765, 0.8628], ["B", 0.9341, 0.3301, 0.9481], ["B", 0.5335, 0.4153, 0.753], ["O", 0.3388, 0.1477, 0.684], ["O", 0.6864, 0.6111, 0.8603], ["O", 0.1519, 0.9586, 0.6602], ["O", 0.9052, 0.0961, 0.8771], ["O", 0.5335, 0.0685, 0.9138], ["B", 0.5748, 0.1842, 0.636], ["O", 0.5482, 0.9314, 0.7162], ["O", 0.2702, 0.1119, 0.8946], ["O", 0.6035, 0.7788, 0.6266], ["Al", 0.9739, 0.7019, 0.7859], ["O", 0.0147, 0.0946, 0.9654], ["B", 0.1622, 0.0769, 0.9119], ["O", 0.8327, 0.227, 0.7233], ["O", 0.4018, 0.8661, 0.8189], ["B", 0.7935, 0.7272, 0.8707], ["B", 0.2242, 0.9168, 0.7685], ["B", 0.5017, 0.9314, 0.69], ["O", 0.9693, 0.3523, 0.7627], ["O", 0.9209, 0.7399, 0.878], ["Al", 0.0106, 0.589, 0.6784], ["B", 0.9302, 0.3737, 0.637], ["B", 0.4999, 0.9739, 0.9332], ["B", 0.3483, 0.4963, 0.8836], ["O", 0.5586, 0.8971, 0.6675], ["O", 0.0409, 0.594, 0.771], ["O", 0.5545, 0.2968, 0.8803], ["O", 0.1499, 0.1745, 0.6645], ["O", 0.658, 0.8822, 0.8107], ["O", 0.1528, 0.838, 0.6206], ["B", 0.426, 0.1466, 0.7484], ["O", 0.5042, 0.4887, 0.966], ["O", 0.224, 0.8108, 0.7533], ["O", 0.5031, 0.1057, 0.7334], ["O", 0.05, 0.1044, 0.7077], ["O", 0.0099, 0.0536, 0.6241], ["B", 0.7894, 0.915, 0.8127], ["B", 0.0201, 0.0858, 0.7358], ["O", 0.8791, 0.9785, 0.8338], ["O", 0.171, 0.3059, 0.6233], ["O", 0.117, 0.8787, 0.7886], ["O", 0.3027, 0.8417, 0.8585], ["O", 0.5527, 0.1889, 0.6645], ["B", 0.1662, 0.6672, 0.7547], ["O", 0.9917, 0.3971, 0.8632], ["O", 0.9901, 0.5189, 0.7105], ["B", 0.4336, 0.1006, 0.6783], ["B", 0.5347, 0.0018, 0.7391], ["Al", 0.4041, 0.2852, 0.8953], ["O", 0.9555, 0.1435, 0.7508], ["B", 0.1972, 0.9628, 0.6329], ["B", 0.3654, 0.6424, 0.7535], ["O", 0.4531, 0.0051, 0.9608], ["B", 0.216, 0.0901, 0.6708], ["B", 0.4277, 0.9394, 0.846], ["Al", 0.36, 0.4702, 0.9433], ["O", 0.2245, 0.8766, 0.944], ["B", 0.1133, 0.8446, 0.9251], ["O", 0.8587, 0.8865, 0.7894], ["B", 0.2023, 0.2919, 0.8089], ["O", 0.2954, 0.0984, 0.9656], ["O", 0.8974, 0.5163, 0.8898], ["O", 0.4883, 0.8472, 0.9317], ["O", 0.8252, 0.2202, 0.9627], ["Al", 0.0532, 0.0071, 0.7859], ["O", 0.8593, 0.7065, 0.9632], ["O", 0.8805, 0.4119, 0.8016], ["O", 0.2312, 0.6038, 0.7441], ["O", 0.4005, 0.4115, 0.8751], ["O", 0.5895, 0.5232, 0.734], ["O", 0.8652, 0.2502, 0.6243], ["O", 0.7026, 0.5986, 0.9215], ["B", 0.9609, 0.4452, 0.7785], ["O", 0.5132, 0.5183, 0.6232], ["O", 0.8965, 0.6245, 0.8167], ["O", 0.3187, 0.054, 0.7661], ["O", 0.786, 0.8478, 0.8747], ["O", 0.7777, 0.2682, 0.883], ["O", 0.2041, 0.3321, 0.962], ["O", 0.1352, 0.3541, 0.8197], ["B", 0.8556, 0.4902, 0.8211], ["O", 0.9041, 0.405, 0.6633], ["B", 0.5308, 0.3908, 0.9515], ["O", 0.6322, 0.8161, 0.963], ["O", 0.5248, 0.0561, 0.6234], ["O", 0.0755, 0.9423, 0.9204], ["B", 0.5411, 0.631, 0.6368], ["O", 0.0478, 0.2993, 0.6851], ["O", 0.3381, 0.371, 0.7993], ["O", 0.5551, 0.9758, 0.7653], ["O", 0.8322, 0.7086, 0.6226], ["O", 0.9747, 0.3059, 0.9231], ["O", 0.4481, 0.6226, 0.7352], ["O", 0.0394, 0.4977, 0.6226], ["Al", 0.616, 0.4353, 0.855], ["B", 0.7931, 0.7767, 0.7679], ["B", 0.5592, 0.7919, 0.6552], ["O", 0.1754, 0.6371, 0.827], ["O", 0.1675, 0.6466, 0.6617], ["B", 0.4684, 0.3909, 0.8028], ["O", 0.4358, 0.3439, 0.9303], ["O", 0.346, 0.5244, 0.9113], ["O", 0.6435, 0.3117, 0.6234], ["O", 0.1379, 0.1508, 0.8052], ["B", 0.9523, 0.6551, 0.893], ["O", 0.4021, 0.9684, 0.6852], ["O", 0.86, 0.7082, 0.7625], ["Al", 0.5968, 0.1642, 0.8831], ["O", 0.5597, 0.4518, 0.7803], ["O", 0.005, 0.462, 0.9604], ["O", 0.1459, 0.1846, 0.9228], ["B", 0.5046, 0.7689, 0.9518], ["B", 0.9122, 0.2374, 0.7453], ["O", 0.6727, 0.7536, 0.7556], ["O", 0.3855, 0.6449, 0.9618], ["B", 0.3208, 0.0001, 0.9559], ["B", 0.574, 0.6348, 0.7414], ["B", 0.7793, 0.6529, 0.9417], ["B", 0.1081, 0.1779, 0.6341], ["B", 0.1772, 0.6054, 0.6363], ["O", 0.7859, 0.4228, 0.8456], ["O", 0.6176, 0.3484, 0.961], ["O", 0.4019, 0.6911, 0.7794], ["B", 0.1141, 0.1966, 0.9496], ["O", 0.5199, 0.6582, 0.6641], ["O", 0.0499, 0.7148, 0.9146], ["O", 0.9218, 0.6773, 0.6685], ["B", 0.077, 0.1988, 0.6874], ["O", 0.0592, 0.0069, 0.7497], ["O", 0.2953, 0.6459, 0.6223], ["O", 0.4513, 0.2788, 0.7451], ["Al", 0.9312, 0.3505, 0.6983], ["B", 0.8851, 0.6977, 0.645], ["Al", 0.9287, 0.2519, 0.8891], ["O", 0.5204, 0.364, 0.8255], ["B", 0.8658, 0.4097, 0.8702], ["Al", 0.1517, 0.4797, 0.8431], ["O", 0.2793, 0.0957, 0.6222]]}, "structure_after_r2scan": {"lattice_angstrom": [[9.567, 5.524, 0.0], [-9.567, 5.524, 0.0], [0.0, 0.0, 47.886]], "sites_fractional": [["Ga", 0.0053, 0.5013, 0.5834], ["Ga", 0.1686, 0.8372, 0.5829], ["Ga", 0.0026, 0.0084, 0.5871], ["Ga", 0.1703, 0.3326, 0.5856], ["Ga", 0.3289, 0.6664, 0.585], ["Ga", 0.3293, 0.1591, 0.5858], ["Ga", 0.4996, 0.5011, 0.5857], ["Ga", 0.6615, 0.8342, 0.5872], ["Ga", 0.5052, 0.0102, 0.5864], ["Ga", 0.665, 0.332, 0.5859], ["Ga", 0.8355, 0.6725, 0.5842], ["Ga", 0.8389, 0.1799, 0.5876], ["N", 0.1652, 0.669, 0.5709], ["N", 0.338, 0.0006, 0.5708], ["N", 0.1682, 0.1667, 0.5713], ["N", 0.3342, 0.5017, 0.5724], ["N", 0.4983, 0.8365, 0.5739], ["N", 0.4966, 0.3325, 0.5734], ["N", 0.6672, 0.6712, 0.5728], ["N", 0.8299, 0.0037, 0.5755], ["N", 0.6736, 0.1718, 0.5715], ["N", 0.835, 0.5029, 0.5736], ["N", 0.9991, 0.8403, 0.5722], ["N", 0.0062, 0.3359, 0.5715], ["Ga", 0.1668, 0.667, 0.5308], ["Ga", 0.3349, 0.0008, 0.5311], ["Ga", 0.1671, 0.1666, 0.5315], ["Ga", 0.3329, 0.4995, 0.5318], ["Ga", 0.4999, 0.8345, 0.5324], ["Ga", 0.4988, 0.3327, 0.5323], ["Ga", 0.6662, 0.6675, 0.5318], ["Ga", 0.8328, 0.0009, 0.533], ["Ga", 0.6678, 0.1671, 0.5316], ["Ga", 0.8331, 0.4998, 0.5319], ["Ga", 1.0, 0.8352, 0.5316], ["Ga", 0.0008, 0.3326, 0.5314], ["N", 0.0, 0.5, 0.5183], ["N", 0.1667, 0.8333, 0.5183], ["N", 0.0, 0.0, 0.5183], ["N", 0.1667, 0.3333, 0.5183], ["N", 0.3333, 0.6667, 0.5183], ["N", 0.3333, 0.1667, 0.5183], ["N", 0.5, 0.5, 0.5183], ["N", 0.6667, 0.8333, 0.5183], ["N", 0.5, 0.0, 0.5183], ["N", 0.6667, 0.3333, 0.5183], ["N", 0.8333, 0.6667, 0.5183], ["N", 0.8333, 0.1667, 0.5183], ["Ga", 0.0, 0.5, 0.4774], ["Ga", 0.1667, 0.8333, 0.4774], ["Ga", 0.0, 0.0, 0.4774], ["Ga", 0.1667, 0.3333, 0.4774], ["Ga", 0.3333, 0.6667, 0.4774], ["Ga", 0.3333, 0.1667, 0.4774], ["Ga", 0.5, 0.5, 0.4774], ["Ga", 0.6667, 0.8333, 0.4774], ["Ga", 0.5, 0.0, 0.4774], ["Ga", 0.6667, 0.3333, 0.4774], ["Ga", 0.8333, 0.6667, 0.4774], ["Ga", 0.8333, 0.1667, 0.4774], ["N", 0.1667, 0.6667, 0.4641], ["N", 0.3333, 1.0, 0.4641], ["N", 0.1667, 0.1667, 0.4641], ["N", 0.3333, 0.5, 0.4641], ["N", 0.5, 0.8333, 0.4641], ["N", 0.5, 0.3333, 0.4641], ["N", 0.6667, 0.6667, 0.4641], ["N", 0.8333, 1.0, 0.4641], ["N", 0.6667, 0.1667, 0.4641], ["N", 0.8333, 0.5, 0.4641], ["N", 0.0, 0.8333, 0.4641], ["N", 1.0, 0.3333, 0.4641], ["Ga", 0.1667, 0.6667, 0.4232], ["Ga", 0.3333, 1.0, 0.4232], ["Ga", 0.1667, 0.1667, 0.4232], ["Ga", 0.3333, 0.5, 0.4232], ["Ga", 0.5, 0.8333, 0.4232], ["Ga", 0.5, 0.3333, 0.4232], ["Ga", 0.6667, 0.6667, 0.4232], ["Ga", 0.8333, 1.0, 0.4232], ["Ga", 0.6667, 0.1667, 0.4232], ["Ga", 0.8333, 0.5, 0.4232], ["Ga", 0.0, 0.8333, 0.4232], ["Ga", 1.0, 0.3333, 0.4232], ["N", 0.0, 0.5, 0.4098], ["N", 0.1667, 0.8333, 0.4098], ["N", 0.0, 0.0, 0.4098], ["N", 0.1667, 0.3333, 0.4098], ["N", 0.3333, 0.6667, 0.4098], ["N", 0.3333, 0.1667, 0.4098], ["N", 0.5, 0.5, 0.4098], ["N", 0.6667, 0.8333, 0.4098], ["N", 0.5, 0.0, 0.4098], ["N", 0.6667, 0.3333, 0.4098], ["N", 0.8333, 0.6667, 0.4098], ["N", 0.8333, 0.1667, 0.4098], ["Ga", 0.0, 0.5, 0.369], ["Ga", 0.1667, 0.8333, 0.369], ["Ga", 0.0, 0.0, 0.369], ["Ga", 0.1667, 0.3333, 0.369], ["Ga", 0.3333, 0.6667, 0.369], ["Ga", 0.3333, 0.1667, 0.369], ["Ga", 0.5, 0.5, 0.369], ["Ga", 0.6667, 0.8333, 0.369], ["Ga", 0.5, 0.0, 0.369], ["Ga", 0.6667, 0.3333, 0.369], ["Ga", 0.8333, 0.6667, 0.369], ["Ga", 0.8333, 0.1667, 0.369], ["N", 0.1667, 0.6667, 0.3556], ["N", 0.3333, 1.0, 0.3556], ["N", 0.1667, 0.1667, 0.3556], ["N", 0.3333, 0.5, 0.3556], ["N", 0.5, 0.8333, 0.3556], ["N", 0.5, 0.3333, 0.3556], ["N", 0.6667, 0.6667, 0.3556], ["N", 0.8333, 1.0, 0.3556], ["N", 0.6667, 0.1667, 0.3556], ["N", 0.8333, 0.5, 0.3556], ["N", 0.0, 0.8333, 0.3556], ["N", 1.0, 0.3333, 0.3556], ["H", 0.3333, 1.0, 0.3343], ["H", 0.1667, 0.1667, 0.3343], ["H", 0.3333, 0.5, 0.3343], ["H", 0.5, 0.8333, 0.3343], ["H", 0.6667, 0.6667, 0.3343], ["H", 0.6667, 0.1667, 0.3343], ["H", 0.8333, 0.5, 0.3343], ["H", 0.0, 0.8333, 0.3343], ["H", 1.0, 0.3333, 0.3343], ["Ga", 0.9979, 0.4877, 0.9967], ["Ga", 0.1638, 0.828, 0.0011], ["Ga", 0.0018, 0.009, 0.9991], ["Ga", 0.1679, 0.3293, 0.0007], ["Ga", 0.3358, 0.6601, 0.9993], ["Ga", 0.3326, 0.1635, 0.0029], ["Ga", 0.5017, 0.498, 0.0045], ["Ga", 0.6648, 0.8294, 0.0], ["Ga", 0.4994, 0.9986, 0.0021], ["Ga", 0.6639, 0.3329, 0.9975], ["Ga", 0.8345, 0.6688, 0.0013], ["Ga", 0.8333, 0.1677, 0.9983], ["N", 0.1654, 0.6605, 0.0109], ["N", 0.3305, 0.9926, 0.0148], ["N", 0.1695, 0.1663, 0.015], ["N", 0.3322, 0.4967, 0.0145], ["N", 0.4969, 0.8308, 0.0135], ["N", 0.4994, 0.3286, 0.015], ["N", 0.6687, 0.667, 0.0148], ["N", 0.8295, 0.9983, 0.0125], ["N", 0.6639, 0.1671, 0.0127], ["N", 0.8354, 0.499, 0.0115], ["N", 0.0033, 0.8389, 0.0127], ["N", 0.0022, 0.3283, 0.0139], ["Ga", 0.1661, 0.6647, 0.0532], ["Ga", 0.333, 0.9989, 0.055], ["Ga", 0.1667, 0.167, 0.0548], ["Ga", 0.332, 0.4991, 0.0548], ["Ga", 0.4995, 0.8328, 0.0542], ["Ga", 0.5005, 0.3322, 0.0549], ["Ga", 0.6675, 0.6677, 0.055], ["Ga", 0.8328, 0.0005, 0.0534], ["Ga", 0.667, 0.1676, 0.0536], ["Ga", 0.8337, 0.499, 0.0531], ["Ga", 0.0008, 0.8353, 0.054], ["Ga", 0.0002, 0.3325, 0.0539], ["N", 0.0, 0.5, 0.0676], ["N", 0.1667, 0.8333, 0.0676], ["N", 0.0, 0.0, 0.0676], ["N", 0.1667, 0.3333, 0.0676], ["N", 0.3333, 0.6667, 0.0676], ["N", 0.3333, 0.1667, 0.0676], ["N", 0.5, 0.5, 0.0676], ["N", 0.6667, 0.8333, 0.0676], ["N", 0.5, 0.0, 0.0676], ["N", 0.6667, 0.3333, 0.0676], ["N", 0.8333, 0.6667, 0.0676], ["N", 0.8333, 0.1667, 0.0676], ["Ga", 0.0, 0.5, 0.1085], ["Ga", 0.1667, 0.8333, 0.1085], ["Ga", 0.0, 0.0, 0.1085], ["Ga", 0.1667, 0.3333, 0.1085], ["Ga", 0.3333, 0.6667, 0.1085], ["Ga", 0.3333, 0.1667, 0.1085], ["Ga", 0.5, 0.5, 0.1085], ["Ga", 0.6667, 0.8333, 0.1085], ["Ga", 0.5, 0.0, 0.1085], ["Ga", 0.6667, 0.3333, 0.1085], ["Ga", 0.8333, 0.6667, 0.1085], ["Ga", 0.8333, 0.1667, 0.1085], ["N", 0.1667, 0.6667, 0.1218], ["N", 0.3333, 1.0, 0.1218], ["N", 0.1667, 0.1667, 0.1218], ["N", 0.3333, 0.5, 0.1218], ["N", 0.5, 0.8333, 0.1218], ["N", 0.5, 0.3333, 0.1218], ["N", 0.6667, 0.6667, 0.1218], ["N", 0.8333, 1.0, 0.1218], ["N", 0.6667, 0.1667, 0.1218], ["N", 0.8333, 0.5, 0.1218], ["N", 0.0, 0.8333, 0.1218], ["N", 1.0, 0.3333, 0.1218], ["Ga", 0.1667, 0.6667, 0.1627], ["Ga", 0.3333, 1.0, 0.1627], ["Ga", 0.1667, 0.1667, 0.1627], ["Ga", 0.3333, 0.5, 0.1627], ["Ga", 0.5, 0.8333, 0.1627], ["Ga", 0.5, 0.3333, 0.1627], ["Ga", 0.6667, 0.6667, 0.1627], ["Ga", 0.8333, 1.0, 0.1627], ["Ga", 0.6667, 0.1667, 0.1627], ["Ga", 0.8333, 0.5, 0.1627], ["Ga", 0.0, 0.8333, 0.1627], ["Ga", 1.0, 0.3333, 0.1627], ["N", 0.0, 0.5, 0.1761], ["N", 0.1667, 0.8333, 0.1761], ["N", 0.0, 0.0, 0.1761], ["N", 0.1667, 0.3333, 0.1761], ["N", 0.3333, 0.6667, 0.1761], ["N", 0.3333, 0.1667, 0.1761], ["N", 0.5, 0.5, 0.1761], ["N", 0.6667, 0.8333, 0.1761], ["N", 0.5, 0.0, 0.1761], ["N", 0.6667, 0.3333, 0.1761], ["N", 0.8333, 0.6667, 0.1761], ["N", 0.8333, 0.1667, 0.1761], ["Ga", 0.0, 0.5, 0.2169], ["Ga", 0.1667, 0.8333, 0.2169], ["Ga", 0.0, 0.0, 0.2169], ["Ga", 0.1667, 0.3333, 0.2169], ["Ga", 0.3333, 0.6667, 0.2169], ["Ga", 0.3333, 0.1667, 0.2169], ["Ga", 0.5, 0.5, 0.2169], ["Ga", 0.6667, 0.8333, 0.2169], ["Ga", 0.5, 0.0, 0.2169], ["Ga", 0.6667, 0.3333, 0.2169], ["Ga", 0.8333, 0.6667, 0.2169], ["Ga", 0.8333, 0.1667, 0.2169], ["N", 0.1667, 0.6667, 0.2303], ["N", 0.3333, 1.0, 0.2303], ["N", 0.1667, 0.1667, 0.2303], ["N", 0.3333, 0.5, 0.2303], ["N", 0.5, 0.8333, 0.2303], ["N", 0.5, 0.3333, 0.2303], ["N", 0.6667, 0.6667, 0.2303], ["N", 0.8333, 1.0, 0.2303], ["N", 0.6667, 0.1667, 0.2303], ["N", 0.8333, 0.5, 0.2303], ["N", 0.0, 0.8333, 0.2303], ["N", 1.0, 0.3333, 0.2303], ["H", 0.3333, 1.0, 0.2516], ["H", 0.1667, 0.1667, 0.2516], ["H", 0.3333, 0.5, 0.2516], ["H", 0.5, 0.8333, 0.2516], ["H", 0.6667, 0.6667, 0.2516], ["H", 0.6667, 0.1667, 0.2516], ["H", 0.8333, 0.5, 0.2516], ["H", 0.0, 0.8333, 0.2516], ["H", 1.0, 0.3333, 0.2516], ["O", 0.303, 0.5456, 0.8647], ["Al", 0.5161, 0.8092, 0.7986], ["B", 0.2734, 0.7423, 0.8388], ["O", 0.5345, 0.0382, 0.8576], ["B", 0.8754, 0.9597, 0.8654], ["B", 0.9379, 0.3192, 0.9487], ["B", 0.5341, 0.3761, 0.754], ["O", 0.368, 0.1581, 0.6828], ["O", 0.697, 0.6066, 0.8657], ["O", 0.1787, 0.9608, 0.6614], ["O", 0.9213, 0.0872, 0.8762], ["O", 0.5391, 0.0709, 0.9164], ["B", 0.5887, 0.1863, 0.6359], ["O", 0.5654, 0.9135, 0.7206], ["O", 0.2854, 0.097, 0.8982], ["O", 0.6094, 0.788, 0.6279], ["Al", 0.968, 0.6802, 0.787], ["O", 0.0165, 0.0908, 0.9652], ["B", 0.1759, 0.0658, 0.9146], ["O", 0.8615, 0.2138, 0.7225], ["O", 0.4106, 0.8366, 0.825], ["B", 0.8098, 0.7144, 0.8771], ["B", 0.224, 0.8836, 0.7693], ["B", 0.5283, 0.9382, 0.6953], ["O", 0.921, 0.3123, 0.7678], ["O", 0.9308, 0.7124, 0.8845], ["Al", 0.0115, 0.5786, 0.6801], ["B", 0.9349, 0.3687, 0.6374], ["B", 0.4984, 0.9699, 0.9343], ["B", 0.3488, 0.4891, 0.8842], ["O", 0.5789, 0.9099, 0.6706], ["O", 0.0268, 0.5629, 0.7741], ["O", 0.5642, 0.2941, 0.8828], ["O", 0.1742, 0.176, 0.6639], ["O", 0.6601, 0.8337, 0.8168], ["O", 0.1572, 0.8376, 0.6206], ["B", 0.4405, 0.1161, 0.7513], ["O", 0.5056, 0.4878, 0.9664], ["O", 0.2234, 0.7713, 0.7567], ["O", 0.5429, 0.0903, 0.7439], ["O", 0.1153, 0.1344, 0.7099], ["O", 0.02, 0.0506, 0.625], ["B", 0.7946, 0.8785, 0.8163], ["B", 0.0666, 0.1095, 0.7371], ["O", 0.8901, 0.9428, 0.8365], ["O", 0.1762, 0.3029, 0.6233], ["O", 0.1148, 0.8558, 0.7882], ["O", 0.2945, 0.8314, 0.8611], ["O", 0.5801, 0.1887, 0.6648], ["B", 0.1576, 0.628, 0.7597], ["O", 0.0031, 0.3845, 0.8665], ["O", 0.0055, 0.5086, 0.7117], ["B", 0.4635, 0.1106, 0.6801], ["B", 0.5544, 0.9715, 0.746], ["Al", 0.4072, 0.2754, 0.8963], ["O", 0.0273, 0.1929, 0.7511], ["B", 0.2086, 0.9625, 0.6334], ["B", 0.3526, 0.5927, 0.7622], ["O", 0.4476, 0.9943, 0.9619], ["B", 0.2432, 0.0952, 0.6706], ["B", 0.4268, 0.9204, 0.8501], ["Al", 0.3628, 0.4667, 0.9431], ["O", 0.1995, 0.8631, 0.9586], ["B", 0.1027, 0.8269, 0.9343], ["O", 0.8605, 0.8627, 0.7906], ["B", 0.2099, 0.2731, 0.8108], ["O", 0.3133, 0.1121, 0.9654], ["O", 0.9195, 0.4969, 0.8978], ["O", 0.4807, 0.8411, 0.9315], ["O", 0.8217, 0.2163, 0.9629], ["Al", 0.0556, 0.9882, 0.7865], ["O", 0.8532, 0.7255, 0.9645], ["O", 0.8955, 0.3988, 0.8101], ["O", 0.2171, 0.553, 0.7532], ["O", 0.3774, 0.386, 0.8766], ["O", 0.5873, 0.4909, 0.7366], ["O", 0.869, 0.2462, 0.6243], ["O", 0.7003, 0.6, 0.9233], ["B", 0.9486, 0.4179, 0.784], ["O", 0.5091, 0.5264, 0.6237], ["O", 0.8861, 0.6078, 0.8177], ["O", 0.3192, 0.018, 0.7648], ["O", 0.8188, 0.8429, 0.8812], ["O", 0.7855, 0.2535, 0.8854], ["O", 0.2072, 0.3273, 0.9616], ["O", 0.1466, 0.3421, 0.8208], ["B", 0.8675, 0.4847, 0.8264], ["O", 0.9145, 0.3951, 0.6645], ["B", 0.5359, 0.3926, 0.9517], ["O", 0.6289, 0.8156, 0.9628], ["O", 0.5304, 0.0578, 0.6231], ["O", 0.0893, 0.9322, 0.9243], ["B", 0.5391, 0.639, 0.6376], ["O", 0.0784, 0.3048, 0.6844], ["O", 0.3495, 0.3449, 0.803], ["O", 0.5603, 0.9214, 0.7707], ["O", 0.8322, 0.6949, 0.6235], ["O", 0.9822, 0.2846, 0.9251], ["O", 0.4314, 0.5696, 0.7434], ["O", 0.0392, 0.4955, 0.6229], ["Al", 0.6395, 0.4351, 0.8584], ["B", 0.7904, 0.751, 0.7695], ["B", 0.5699, 0.8024, 0.6571], ["O", 0.1697, 0.623, 0.8299], ["O", 0.1657, 0.6456, 0.6619], ["B", 0.4814, 0.3678, 0.8056], ["O", 0.4417, 0.3459, 0.9305], ["O", 0.3582, 0.5307, 0.9115], ["O", 0.653, 0.3142, 0.6233], ["O", 0.1388, 0.1317, 0.8061], ["B", 0.9597, 0.6321, 0.9014], ["O", 0.4391, 0.9906, 0.6928], ["O", 0.8616, 0.6889, 0.7621], ["Al", 0.6029, 0.1579, 0.8851], ["O", 0.563, 0.403, 0.7815], ["O", 0.0135, 0.4516, 0.9605], ["O", 0.1539, 0.1734, 0.9231], ["B", 0.5003, 0.7642, 0.9517], ["B", 0.9351, 0.2383, 0.7463], ["O", 0.6618, 0.7169, 0.7599], ["O", 0.3835, 0.6405, 0.962], ["B", 0.3216, 0.9993, 0.9605], ["B", 0.5643, 0.5943, 0.7466], ["B", 0.7743, 0.665, 0.9432], ["B", 0.121, 0.1757, 0.6345], ["B", 0.1766, 0.6053, 0.6366], ["O", 0.8088, 0.4324, 0.8525], ["O", 0.6246, 0.3525, 0.9612], ["O", 0.3931, 0.6455, 0.7877], ["B", 0.1169, 0.1916, 0.9493], ["O", 0.5196, 0.6654, 0.665], ["O", 0.0409, 0.6947, 0.9258], ["O", 0.9165, 0.6611, 0.6698], ["B", 0.119, 0.2135, 0.6881], ["O", 0.0616, 0.0015, 0.7504], ["O", 0.2946, 0.647, 0.6223], ["O", 0.4557, 0.2426, 0.7443], ["Al", 0.9561, 0.3435, 0.6986], ["B", 0.8802, 0.6815, 0.6462], ["Al", 0.9362, 0.234, 0.8907], ["O", 0.5455, 0.3663, 0.829], ["B", 0.8821, 0.4, 0.8754], ["Al", 0.1566, 0.4655, 0.8441], ["O", 0.2865, 0.0955, 0.6221]]}, "definitions": "The barrier for holes is the channel's valence edge less the insulator's, and that for electrons is the insulator's conduction edge less the channel's. By our own rule, the glass's valence edge passes over one filled level for every 20 anions, which in oxides usually puts it 0.2 to 0.7 eV under the highest, and with nitrogen can put it further. Its conduction edge passes over up to as many empty levels that are spread over fewer than ten atoms.", "run_times": ["r²SCAN and HSE06 on the channel's crystal (4 atoms): 11 s on 16 vCPUs (Intel Xeon).", "melt, quench and vibrations of the glass with PET-MAD, 6 runs (125 atoms): 2,141 to 2,921 s each on 4 vCPUs (AMD EPYC).", "r²SCAN relaxation of the glass in the DFT code, 6 runs (125 atoms): 354 to 1,582 s each on 16 vCPUs (AMD EPYC, Intel Xeon).", "levels of the glass in the DFT code, once with HSE06 and twice with dielectric-dependent PBE0, 6 runs (125 atoms): 179 to 398 s each on 16 vCPUs (AMD EPYC, Intel Xeon).", "melt and quench of the insulator on the channel with PET-MAD, 10 runs (312 atoms): 1,239 to 1,897 s each on 16 vCPUs (AMD EPYC).", "r²SCAN relaxation of the stack in the DFT code, 10 runs (402 atoms): 391 to 921 s each on 16 vCPUs (AMD EPYC)."]}